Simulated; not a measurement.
{"formula": "Hf3ZrCo2", "space_group": "Fmm2", "property": "plasma frequency and Fermi velocity", "method": {"name": "r²SCAN", "program": "The DFT code and BoltzTraP2 26.3.1", "known_error": "In our tests on 28 metals, its plasma frequencies missed the measured ones by 13% in the median and were mostly too high, most of all in the magnets Fe and FeSn, at 1.7 and 2.6 times the measured."}, "notes": ["BoltzTraP2 interpolated the bands from 1196 irreducible k-points. The sums over the Fermi surface are at 300 K, without spin–orbit coupling. The plasma frequency is Drude's, unscreened. All electrons are taken to have one mean free path λ, which isn't calculated. Correlations that make electrons heavier are left out.", "These are the figures of the magnetic order that is given, and can change much with that order.", "The remaining notes are on the crystal's structure and ground state.", "r²SCAN puts the magnetic metals Cr, Fe and Co too low in energy beside many of their compounds, so one that has been made can seem unstable, most of all where that element is among its competing phases.", "r²SCAN can give a metal moments that are too large, or that the real one lacks, and can choose the wrong order."], "values": {"plasma_frequency_eV": 2.57, "rms_fermi_velocity_1e5_m_per_s": 2.55, "resistivity_times_mean_free_path_1e-16_ohm_m2": 20.1, "lowest_plasma_frequency_eV": 2.49, "highest_plasma_frequency_eV": 2.7, "resistivity_times_mean_free_path_along_best_axis_1e-16_ohm_m2": 18.6, "resistivity_times_mean_free_path_along_worst_axis_1e-16_ohm_m2": 21.6}, "structure": {"cell": {"a": 5.549, "b": 8.88, "c": 8.816}, "sites": [["Hf", "4a", 0, 0, 0], ["Hf", "8c", 0, 0.1761, 0.3245], ["Zr", "4a", 0, 0, 0.6495], ["Co", "8b", 0.25, 0.25, 0.0736]], "relaxed_in": "r²SCAN", "starting_structure": "a calculated one from the Open Quantum Materials Database"}, "ground_state": {"method": "r²SCAN", "program": "dft", "energy_above_hull_meV_per_atom": 84, "magnetic_order": "antiferromagnetic"}, "notes_on_the_results": {"notes": ["The plasma frequency is 2.70 eV along b, 2.53 along a and 2.49 along c, with a root mean square of 2.57. On their own k-mesh, these sums have 0.71 states per eV and atom at the Fermi level.", "The resistivity times λ is 18.6 × 10⁻¹⁶ Ω m² along b, 20.5 along c and 21.6 along a, with a harmonic mean of 20.1.", "The remaining notes are on the crystal's structure and ground state.", "Another structure of this formula, one from Alexandria in space group Pmc2_1, lies 15 meV per atom below the crystal."]}, "run_times": {"this_property": ["r²SCAN single point with band energies, 9 runs (12 atoms, 384 k-points, spin-polarised): from 52 s (bands at 78 k-points) to 2.2 min (bands at 320 k-points) on 16 vCPUs (AMD EPYC), summing to 16 min.", "BoltzTraP2, band interpolation and Boltzmann transport, 4 runs (12 atoms, 18 bands): from 4 s (177 irreducible k-points) to 12 s (1,196 irreducible k-points) on 4 vCPUs (AMD EPYC), summing to 28 s.", "Together these used 4.3 vCPU-hours."]}}